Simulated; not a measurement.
{"film": "amorphous Ga–Zn oxide (Ga:Zn = 1:5)", "defect": "an oxygen vacancy", "method": "Plane-wave PAW DFT in VASP 6.6.1, with the potentials In_d, Ga_d_GW, Zn, O and H, at 450 eV, in a periodic amorphous cell of about 72 metal atoms, made self-consistent at the one k-point (¼, ¼, ¼). Each run begins with a rough one in PBEsol, which in a charged cell gives a BRMIX warning, as it starts from neutral atoms. Every run is a single point at a structure that r²SCAN relaxed in our DFT code, in a cell that a learned potential had quenched. A defect's structure is a minimum from a search about one site. It needn't be the lowest there, nor its charge the stable one. The cell has one defect for about 100 O, and a uniform background cancels any charge. Its O are matched to the perfect film's by the least movement, which also names any vacant site, and a distance from the defect is from the nearest of that site and its H. r²SCAN and LAK are meta-GGAs, and HSE06 is a screened hybrid. A quadrupole coupling, as NMR sees it, is C_Q = eQV_zz/h, where V_zz is the largest principal value in size of the electric field gradient at the nucleus, with the atoms at rest and no spin. η is that tensor's asymmetry, from 0 to 1, and near 1 the sign of C_Q means little. Q is 2.85783 for ²H, −25.58 for ¹⁷O, 772 for ¹¹⁵In, 107 for ⁷¹Ga and 122 for ⁶⁷Zn, in mb (Pyykkö, Mol. Phys. 116, 1328, 2018), the last good to 8%. The cores are frozen, so their polarisation is left out. The atoms described are any H, any hydroxyl's O, the nearest metal to any H on metal and, where electrons are trapped, the nearby metal or pair of metals whose spheres gain most s electrons in r²SCAN. Beside an H, those must also match the metals that hold the electrons in our DFT code. If that leaves no O or no metal, the most changed one is added, which is that within 4 Å whose 1s level the defect moves most, up or down. In, Ga and Zn count as bonded to O within 2.65, 2.35 and 2.5 Å, and to H within 2.45, 2.2 and 2.25, and H to O within 1.3.", "film's_making": "The film is modelled by 7 cubic, periodic and stoichiometric cells of 150 atoms, with no surface and no hydrogen of their own. A learned potential cooled each from a melt, at 30 K/ps from 1,900 to 700 K, at no pressure. Most compositions were cooled more slowly, but those like this one then tend to crystallise. 1 more of this film's cells was dropped for beginning to crystallise. r²SCAN relaxed the cells to zero pressure, though a cube keeps a shear stress of about 1 GPa, and aged them: it put a vacancy (neutral, and +2) or a proton at each O, or a hydride beside each metal atom, relaxed, undid that and relaxed again, and kept any form that was over 0.04 eV lower with no O–O or metal–metal bond. A wider search can still find lower ones. A sputtered or ALD film isn't made so, and its structure may differ.", "known_errors": "Against PySCF's r²SCAN with all electrons in 11 small molecules, the gradients at In, Ga and Zn were on average 10 to 12% too small with the usual potentials, and 2 to 4% with semicore ones, which free the next s and p shells. With either they were about 4% too small at O, and 3% too large at H. In four cells of amorphous InGaZnO₄, semicore potentials raised In's by 10%, Ga's by 9% and Zn's by 4%. No value here is corrected for that. In five defects' cells with the usual potentials, a cutoff of 600 eV or four k-points moved an element's in r²SCAN by under 1% on average. No larger cell was tried, and no second code has repeated a film.", "lab_check": "Against seven measured couplings of Zn, Ga and O in crystalline oxides and hydroxides, r²SCAN's median miss was 20%, which misses our bar of 15%, LAK's 20% and HSE06's 18%. r²SCAN's were 20 to 26% too small at three Ga, 43% at the one Zn, and up to 17% too large at three O. With semicore potentials, which we tried afterwards, its median miss was 18%. We found none at In or H, or in a film.", "series": "Quadrupole couplings: oxygen vacancies in amorphous Ga–Zn oxide (Ga:Zn = 1:5)", "cell": {"name": "cell 7, site 124", "atoms_with_no_defect": "Ga12 Zn60 O78", "side_Å": 12.29, "film's_density_g/cm³": 5.27}, "charge": "+2", "metals_about_the_vacant_site_in_the_perfect_film": "Zn4", "atoms_within_4_Å_of_the_defect_or_described_below,_by_their_numbers_in_this_cell,_xyz_in_Å": "the vacant site: 0.00 0.00 0.00; Zn 36: -0.72 0.83 1.62; O 137: -1.93 0.47 -0.02; Zn 31: -1.00 1.14 -1.63; O 108: 0.60 2.07 -1.12; Zn 43: -2.20 -1.40 -0.39; O 116: -0.68 -2.42 -1.28; Zn 40: 0.60 -1.29 -2.47; O 89: 0.94 0.57 2.74; O 131: 2.31 -0.24 -2.07; O 82: -0.62 2.83 1.38; Zn 59: 3.14 -0.96 -0.29; O 143: -0.89 -0.05 -3.19; O 81: 2.09 -2.55 -0.65; Ga 7: 0.57 -3.48 -0.31; Zn 65: 2.08 1.75 -2.29; Ga 11: 0.19 3.56 -0.15; O 110: -2.58 -2.05 1.43; Zn 20: 2.77 0.84 2.31; O 80: -2.39 0.85 2.79; O 87: 3.85 0.56 0.67", "nuclei": [{"nucleus": "¹⁷O of atom 87", "is": "the most changed O within 4 Å", "neighbours_(and_how_many_O_each_metal_has)": "Zn at 1.93 Å (4 O), Zn at 1.98 Å (4 O), Zn at 1.99 Å (3 O), Zn at 2.23 Å (4 O)", "from_the_defect_Å": 3.94, "in_the_perfect_film": "Zn at 1.91 Å (4 O), Zn at 1.93 Å (4 O), Zn at 1.95 Å (4 O)", "moved_from_there_Å": 0.54, "in_the_perfect_film_in_r²SCAN": {"C_Q_MHz": 2.53, "η": 0.76}, "C_Q_MHz": {"r²SCAN": -2.09, "LAK": -2.06, "HSE06": -2.14}, "η": {"r²SCAN": 0.57, "LAK": 0.59, "HSE06": 0.56}}, {"nucleus": "⁶⁷Zn of atom 59", "is": "the most changed metal within 4 Å", "neighbours": "O at 1.93, 1.94, 2.09 and 2.19 Å; nearest metal Zn at 2.80 Å", "from_the_defect_Å": 3.3, "in_the_perfect_film": "O at 1.91, 1.99, 2.00 and 2.03 Å; nearest metal Zn at 2.76 Å", "moved_from_there_Å": 1.32, "in_the_perfect_film_in_r²SCAN": {"C_Q_MHz": -17.7, "η": 0.65}, "C_Q_MHz": {"r²SCAN": 31.9, "LAK": 32.4, "HSE06": 32.3}, "η": {"r²SCAN": 0.92, "LAK": 0.91, "HSE06": 0.99}}], "other_atoms_within_4_Å": {"columns": "the atom (and its neighbours), its distance from the defect in Å, C_Q in MHz in the perfect film in r²SCAN, the same here in r²SCAN, LAK and HSE06, and η here in r²SCAN", "rows": ["Zn 36 (4 O) 1.96 16.0 -14.3 -14.4 -15.0 0.77", "O 137 (Zn4, was Zn5) 1.98 -3.21 2.06 2.07 2.05 0.83", "Zn 31 (4 O, was 5 O) 2.23 19.8 10.3 10.5 10.5 0.69", "O 108 (GaZn2) 2.43 4.38 4.49 4.09 4.72 0.47", "Zn 43 (4 O) 2.64 -11.3 11.1 11.5 11.4 0.98", "O 116 (GaZn3) 2.83 -1.63 -2.14 -1.99 -2.28 0.67", "Zn 40 (4 O, was 5 O) 2.85 6.2 12.0 12.3 12.1 0.71", "O 89 (Zn4) 2.95 -2.14 -2.88 -2.73 -2.93 0.85", "O 131 (Zn4) 3.11 2.90 -2.40 -2.35 -2.46 0.49", "O 82 (GaZn3) 3.21 -3.40 -3.89 -3.74 -4.06 0.75", "O 143 (Zn4) 3.31 2.83 3.78 3.64 3.83 0.59", "O 81 (GaZn2, was GaZn3) 3.37 3.51 -4.75 4.46 -4.97 0.96", "Ga 7 (4 O) 3.54 -12.7 -15.1 -15.1 -15.9 0.47", "Zn 65 (4 O) 3.56 -12.2 22.4 22.8 22.8 0.87", "Ga 11 (4 O) 3.57 11.8 15.1 15.1 15.5 0.75", "O 110 (GaZn3) 3.59 1.43 1.78 1.66 1.87 0.66", "Zn 20 (4 O) 3.70 27.4 -29.3 -29.7 -30.8 0.88", "O 80 (Zn4) 3.77 -2.32 -1.47 -1.39 -1.55 0.99"]}, "run_times": ["r²SCAN ground state, with core levels and field gradients, in VASP, 2 runs (149 to 150 atoms): 469 to 501 s each on 16 vCPUs (Intel Xeon).", "LAK ground state, with core levels and field gradients, in VASP (149 atoms): 326 s on 16 vCPUs (AMD EPYC).", "HSE06 ground state, with core levels and field gradients, in VASP (149 atoms): 1,768 s on 16 vCPUs (AMD EPYC)."]}